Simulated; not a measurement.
{"formula": "Cs2O2", "space_group": "Immm", "property": "band gap under pressure", "method": {"name": "r²SCAN+rVV10, from cells of slightly less and more volume with the shape and atoms relaxed, at 0 K", "program": "dft", "known_error": "In our tests of r²SCAN on nine mostly stiff crystals without moments, the gap's dE/d ln V was on average 1.0 eV from the measured one and its dE/dP 7 meV per GPa, though a soft crystal's error per GPa can be many times that."}, "notes": ["The remaining notes are on the crystal's structure and ground state.", "The gap in r²SCAN+rVV10 is typically 20 to 30% too narrow, by our tests."], "structure": {"cell": {"a": 4.258, "b": 6.384, "c": 7.483}, "sites": [["Cs", "4i", 0, 0, 0.2517], ["O", "4g", 0, 0.383, 0]], "relaxed_in": "r²SCAN+rVV10", "starting_structure": "a measured one from the Crystallography Open Database"}, "values": {"gap_slope_with_pressure_meV_per_GPa": 84.1, "gap_slope_with_log_volume_eV": -2.38, "least_direct_gap_slope_with_log_volume_eV": -2.52, "hydrostatic_bulk_modulus_GPa": 28.3}, "ground_state": {"method": "r²SCAN+rVV10", "program": "dft", "energy_above_hull_meV_per_atom": 0, "band_gap_eV": 2.08, "magnetic_order": "none"}, "notes_on_the_results": {"notes": ["With 2% less and more volume (steps of 0.02 in ln V), and the shape and atoms relaxed, the pressure changes by +0.60 and −0.54 GPa, which is a bulk modulus of 28.3 GPa. Each 1% of volume changes a by 0.44%, b by 0.33% and c by 0.24%.", "The r²SCAN+rVV10 gap changes by +47 meV when squeezed and by −48 meV when stretched, so dE/d ln V is −2.38 eV and dE/dP is 84.1 meV per GPa.", "The least direct gap changes by +49 meV when squeezed and by −52 meV when stretched, so its dE/d ln V is −2.52 eV and its dE/dP is 89.0 meV per GPa."]}, "run_times": {"this_property": ["r²SCAN+rVV10 relaxation in a fixed cell, 8 runs (4 atoms, 360 k-points): from 10 s (1 step) to 17 s (4 steps) on 4 vCPUs (AMD EPYC), summing to 1.7 min.", "r²SCAN+rVV10 single point with band energies, 3 runs (4 atoms, 96 k-points, bands at 57 k-points): 6 to 7 s each on 4 vCPUs (AMD EPYC), summing to 19 s.", "Together these used 8.1 vCPU-minutes."]}}